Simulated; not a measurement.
{"material": "amorphous Sb₂₄Se₃₉S₂₁Te₁₆", "family": "infrared chalcogenide glasses", "design": {"base": "Se", "second": "Sb", "second_percent": 24, "third": "Te", "third_percent": 16, "fourth": "S", "fourth_percent": 21}, "nominal_atomic_percent": {"S": 21.0, "Sb": 24.0, "Se": 39.0, "Te": 16.0}, "method": "One cell of this glass. A learned potential (a NEP) made a melt of about 100 atoms at 1400 K. The DFT code then cooled it on r²SCAN+rVV10's own forces, from 1200 to 300 K at 14 K/ps under 0.3 GPa, at Γ, with large-core PAW datasets, a cutoff of 300 eV, a smearing of 0.15 eV, steps of 7 fs and a loose convergence of the electrons. It then relaxed the atoms and the volume at 0 K, with its usual datasets. One cell's values scatter about the glass's. The load was chosen to bring six trial glasses near their measured densities when a learned potential cooled them. So fast a quench leaves more disorder than a real glass has, and the composition may really crystallise or unmix. The DFT code calculated the cells in r²SCAN+rVV10 at Γ, without spin. A cell counts as relaxed if no force is over 0.15 eV/Å. A learned potential proposes how the ions follow a strain or a field, and directions in which it slides are pinned. That can leave one cell's modulus a fifth too high. The moduli are Voigt's averages, an upper bound. Neighbours are counted within 0.4 Å of the sum of their covalent radii but not across four-membered rings, and their means are over the atoms. The mean bond length averages each kind of bond's median. The formation energy is from the elements' crystals, in the same build and at the same cutoff but on their own k-meshes, with no correction. The electrons' responses are plain r²SCAN's. ε∞ and the Born charges are by perturbation theory, on a shifted 2×2×2 mesh. The spectrum is the DFT code's, of independent electrons on a 2×2×2 mesh, with the empty bands raised by HSE06's shift. Tauc's line is fitted where α is 100,000 to 400,000 per cm. The index is at 1550 nm, from that spectrum alone. The index leaves out the defects' absorption, below the Tauc gap or under 0.25 eV in r²SCAN. From that cut up to the foot of the range of Tauc's fit, or to 0.2 eV above the cut if that is higher, ε₂ is capped by a curve of Tauc's form, (1 − cut/E)², which is scaled to meet the spectrum there, so that ε₂ falls to zero with no step. That shape is a choice. The cut, and the share of ε₂ that the cap keeps, are the whole glass's. A nearly gapless cell's index can be a fifth from the others'. In plain r²SCAN this cell's gap is 1.13 eV at Γ, but 1.08 eV on the spectrum's mesh, so a gap at Γ overstates its band gap.", "check_against_measurements": "None of these values has been checked against measurements.", "atoms_in_the_cell": {"S": 21, "Sb": 24, "Se": 39, "Te": 16}, "density_g_per_cm3": 4.676, "youngs_modulus_gpa": null, "mean_coordination": 2.4, "mean_bond_length_angstrom": 2.573, "formation_energy_ev_per_atom": -0.074, "static_dielectric_constant": 20.177, "refractive_index": 3.111, "tauc_gap_ev": 1.312, "bulk_modulus_gpa": null, "shear_modulus_gpa": null, "electronic_dielectric_constant": 9.614, "hse06_gap_between_levels_at_gamma_ev": 1.537, "failures": [], "structure_relaxed_by_dft": {"cubic_cell_side_angstrom": 14.574, "positions_angstrom": {"S": [[10.719, 5.309, 7.507], [9.467, 9.244, 8.333], [13.153, 13.213, 3.18], [7.104, 11.101, 14.316], [13.182, 6.387, 13.911], [9.468, 8.579, 0.343], [3.164, 3.294, 11.888], [13.377, 0.462, 6.45], [4.477, 6.723, 14.21], [10.586, 0.285, 1.077], [11.226, 3.875, 1.997], [11.263, 2.952, 12.765], [0.003, 13.566, 12.881], [4.074, 9.609, 2.538], [12.966, 11.197, 10.627], [7.727, 5.677, 1.719], [4.743, 1.868, 0.477], [7.998, 10.472, 3.185], [7.023, 1.219, 5.982], [6.629, 10.778, 10.44], [1.538, 4.183, 8.613]], "Sb": [[9.383, 2.131, 2.286], [14.378, 12.393, 9.023], [5.188, 10.723, 4.494], [7.634, 9.451, 12.257], [13.766, 12.748, 5.506], [2.104, 10.981, 1.97], [11.294, 4.161, 4.45], [8.767, 2.675, 6.861], [13.154, 2.045, 11.407], [8.486, 6.369, 7.236], [3.6, 11.314, 8.238], [2.993, 0.346, 14.171], [12.911, 1.038, 2.866], [7.226, 9.106, 1.416], [9.669, 1.115, 12.507], [8.771, 11.381, 9.419], [4.725, 7.398, 11.851], [9.304, 12.962, 2.409], [6.603, 0.307, 0.139], [11.104, 5.183, 9.925], [5.953, 4.728, 14.082], [12.32, 12.868, 12.283], [1.281, 4.676, 11.064], [8.18, 13.583, 5.842]], "Se": [[10.137, 14.046, 7.472], [4.829, 8.85, 8.936], [7.208, 4.334, 8.238], [8.412, 2.172, 10.492], [11.814, 0.055, 10.404], [7.425, 0.178, 9.673], [1.324, 10.311, 9.172], [8.978, 12.31, 14.456], [2.056, 4.416, 0.133], [8.106, 2.444, 14.181], [2.186, 7.088, 11.127], [10.778, 1.271, 4.451], [14.467, 1.664, 4.942], [13.153, 9.723, 2.123], [9.913, 10.391, 11.748], [5.017, 13.311, 12.385], [0.377, 10.02, 3.727], [2.915, 10.326, 5.874], [5.16, 4.188, 11.524], [7.919, 5.768, 12.602], [8.703, 7.583, 9.613], [0.534, 7.707, 14.49], [12.037, 7.675, 12.615], [0.457, 2.683, 0.168], [4.174, 12.974, 0.891], [4.154, 9.669, 13.144], [4.306, 1.716, 7.683], [8.685, 4.36, 4.815], [4.398, 5.529, 2.62], [6.773, 12.02, 7.297], [2.214, 4.665, 2.523], [14.457, 5.483, 5.668], [13.56, 11.135, 0.385], [2.337, 13.359, 6.622], [5.998, 8.251, 5.16], [7.169, 14.46, 2.678], [0.245, 9.606, 13.372], [12.845, 3.342, 9.18], [1.4, 1.023, 1.607]], "Te": [[3.633, 7.347, 5.316], [3.002, 7.304, 8.14], [3.949, 4.394, 8.237], [1.856, 0.997, 7.807], [1.148, 14.339, 10.723], [11.571, 7.06, 3.606], [3.209, 11.591, 11.718], [12.923, 7.324, 10.193], [11.792, 8.521, 5.93], [14.355, 6.174, 3.205], [11.189, 11.855, 6.551], [14.382, 7.768, 6.809], [9.357, 6.155, 0.164], [4.325, 4.613, 5.199], [4.931, 0.276, 10.19], [3.145, 13.273, 3.29]]}}, "notes_on_the_results": {"why_null": "Values of youngs_modulus_gpa, bulk_modulus_gpa and shear_modulus_gpa that aren't known to be sound are left out."}, "run_times": ["melt and quench on a learned NEP in LAMMPS, and an anneal on PET-MAD-S 1.6, of which only 4 hot melts are used here, 6 runs (100 atoms): 1,199 to 1,385 s each on 4 vCPUs (AMD EPYC).", "r²SCAN+rVV10 dynamics in the DFT code, for one of a quench's four stages, 16 runs (100 atoms): 248 to 430 s each on one H100.", "r²SCAN+rVV10 relaxation, 4 runs (100 atoms): 141 to 216 s each on 8 vCPUs (Intel Xeon).", "r²SCAN optical spectrum and HSE06 levels in the DFT code, 4 runs (100 atoms): 196 to 409 s each on 16 vCPUs (Intel Xeon).", "r²SCAN+rVV10 elastic constants in the DFT code, with the ions' moves proposed by the learned potential PET-MAD-S 1.6, 4 runs (100 atoms): 171 to 283 s each on 16 vCPUs (AMD EPYC, Intel Xeon).", "r²SCAN response to a field in the DFT code, 4 runs (100 atoms): 19 to 27 s each on one H100.", "r²SCAN+rVV10 force constants in the DFT code, along moves proposed by the learned potential PET-MAD-S 1.6, 4 runs (100 atoms): 144 to 220 s each on 16 vCPUs (AMD EPYC)."]}